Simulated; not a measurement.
{"formula": "Ag2BeSiTe4", "space_group": "I-4", "property": "large polarons", "method": {"name": "r²SCAN+rVV10, by Fröhlich's model and Feynman's solution of it, from the band masses, the Born charges and the vibrations at Γ, with the response to a field in r²SCAN", "program": "dft", "known_error": "In our tests on six simple semiconductors and halides, the electrons' coupling lay within 20% of the value that follows from measurements in five (listed by Devreese, arXiv:cond-mat/0004497) and was half of it in CuCl (whose measured phonon we took from memory), and holes, edges of d or f bands and compounds of Pb, Bi or Po weren't tested."}, "notes": ["Spin–orbit coupling is left out. Where an edge is made of the levels of Te, other than s levels, it can change that carrier's mass severalfold, and the other values change with the mass.", "Masses are in electron masses, at the polar phonons' energy from each band edge, and α is the Fröhlich coupling. The model leaves out short-range forces, which can trap a carrier whatever its α.", "Here k is in the reciprocal vectors of the cell that is given.", "The remaining notes are on the crystal's structure and ground state.", "r²SCAN+rVV10 puts Cu's and Ag's filled d levels too high, so such a compound's gap is typically 0.6 to 1.1 eV too narrow, and can close.", "With spin–orbit coupling a gap in r²SCAN+rVV10 is usually too narrow, so it needn't be nearer the real one than the gap without."], "caution": "Some of these results are doubtful; see the notes after them.", "structure": {"cell": {"a": 6.233, "c": 11.372}, "sites": [["Ag", "2a", 0, 0, 0], ["Ag", "2c", 0, 0.5, 0.25], ["Be", "2b", 0, 0, 0.5], ["Si", "2d", 0, 0.5, 0.75], ["Te", "8g", 0.2118, 0.2455, 0.6205]], "relaxed_in": "r²SCAN+rVV10", "starting_structure": "a calculated one from the Alexandria database"}, "values": {"electron_frohlich_coupling": 0.219, "electron_polaron_binding_meV": 6.0, "electron_polaron_mass_m_e": 0.32, "hole_frohlich_coupling": 0.221, "hole_polaron_binding_meV": 6.0, "hole_polaron_mass_m_e": 0.34, "mean_longitudinal_polar_phonon_meV": 27}, "ground_state": {"method": "r²SCAN+rVV10", "program": "dft", "energy_above_hull_meV_per_atom": 4, "magnetic_order": "none"}, "notes_on_the_results": {"notes": ["ε∞ is 9.07 and ε₀ is 10.6, and 1/ε∞ − 1/ε₀, as a mean over directions, is 0.0161. The longitudinal polar modes that screen most lie between 11 and 56 meV. One mean stands for them only roughly.", "Electrons, at the zone-boundary point k = (0.5, 0.5, 0): the conductivity mass is 0.31, and α uses ⟨√m⟩² = 0.32. Summed over the polar modes, α is 0.22, and with a mean phonon of 27 meV the length √(ħ/2mω) is 20.7 Å. The polaron is bound by 6.0 meV, and its mass is 0.32. With the band's anisotropy, the coupling adds to the polaron's mass, to first order, as α = 0.24 would in a round band. By direction and band, the masses run from about 0.18 to 0.63 or more, so one mass stands for them only roughly.", "Holes, at Γ: the conductivity mass is 0.33, and α uses ⟨√m⟩² = 0.32. Summed over the polar modes, α is 0.22, and with a mean phonon of 27 meV the length √(ħ/2mω) is 20.9 Å. The polaron is bound by 6.0 meV, and its mass is 0.34. With the band's anisotropy, the coupling adds to the polaron's mass, to first order, as α = 0.24 would in a round band. By direction and band, the masses run from about 0.14 to 0.48 or more, so one mass stands for them only roughly.", "Each band within 0.12 eV of an edge is calculated out to 0.4 Å⁻¹ from it, and interpolated smoothly between the calculated directions. The conductivity mass is from the carriers' mean squared speed in those bands, by Boltzmann's weights. Their kT is set to two fifths of the phonons' energy, so that a parabolic band's current would be carried at that energy.", "For the coupling and the range of masses, a band is taken as a parabola in each direction, which understates α and the polaron's mass where it flattens further out. Where it doesn't reach the phonons' energy, the parabola is fitted where it comes nearest to that, and is rough. In the coupling, a split-off band counts by its Boltzmann factor at 300 K, or is left out if it's over 0.04 eV away and flat in some direction. A polaron's mass is the conductivity mass times the factor that Feynman's whole solution gives for the ellipsoid that best fits its band.", "With so narrow a calculated gap, ε∞ and a light band's mass can be far off, and the polarons' values with them."]}, "run_times": {"this_property": ["r²SCAN+rVV10 finite-difference Γ-point phonons with their ground state (8 atoms, 5×5×5 k-mesh): 6.2 min on 16 vCPUs (AMD EPYC).", "r²SCAN DFPT permittivity and Born charges with their ground state (8 atoms, 5×5×5 k-mesh, 6×6×6 k-mesh for the field's response in a reduced basis): 2.2 min on 16 vCPUs (Intel Xeon).", "r²SCAN+rVV10 single point with band energies (8 atoms, 4×4×4 k-mesh, bands at 91 k-points): 10 s on 16 vCPUs (AMD EPYC).", "r²SCAN+rVV10 single point with band energies (8 atoms, 4×4×4 k-mesh, bands at 49 k-points): 23 s on 4 vCPUs (AMD EPYC).", "Together these used 2.3 vCPU-hours."]}}